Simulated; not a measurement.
{"formula": "Ba2Pd6AsP", "space_group": "R-3m", "property": "electric field gradients and quadrupole couplings", "method": {"name": "r²SCAN", "program": "dft", "known_error": "In our tests on 74 crystals, 83 quadrupole couplings of various elements lay typically 10% from the measured ones, and within 25% four times in five, though small ones can be far off."}, "notes": ["The gradients are for atoms at rest. Vzz is the tensor's principal value of largest size. A coupling is the size of eQVzz/h, for the isotope's tabulated quadrupole moment Q (Stone, IAEA, INDC(NDS)-0833, 2021)."], "caution": "Some of these results are doubtful; see the notes after them.", "structure": {"cell": {"a": 6.54, "c": 17.012}, "sites": [["Ba", "6c", 0, 0, 0.2828], ["Pd", "18h", 0.1442, 0.8558, 0.1115], ["As", "3a", 0, 0, 0], ["P", "3b", 0, 0, 0.5]], "relaxed_in": "r²SCAN", "starting_structure": "a calculated one from the Alexandria database"}, "values": {"sites": {"Ba": {"Vzz_1e21_V_per_m2": -3.2, "asymmetry": 0.0, "isotope": "137Ba", "quadrupole_coupling_size_MHz": 18.3, "highest_NQR_line_MHz": 9.14}, "Pd": {"Vzz_1e21_V_per_m2": null}, "As": {"Vzz_1e21_V_per_m2": -4.05, "asymmetry": 0.0, "Vzz_axis": "along c", "isotope": "75As", "quadrupole_coupling_size_MHz": 30.4, "highest_NQR_line_MHz": 15.2}, "P": {"Vzz_1e21_V_per_m2": 2.58, "asymmetry": 0.0}}}, "ground_state": {"method": "r²SCAN", "program": "dft", "energy_above_hull_meV_per_atom": 28, "magnetic_order": "none"}, "notes_on_the_results": {"notes": ["In 10²¹ V/m², Vzz comes out as −8.11 (asymmetry 0.84) at Pd. That isn't given as a value, since it's what is left of large parts that cancel, on which our codes have disagreed.", "By Löwdin's projections, As's p orbital along the axis of Vzz holds 1.28 electrons, and the two across it 1.25 each on average. These counts move charge from anions to cations, so they compare only between sites with like neighbours, and to about 0.03 electron. In our tests an imbalance of under 0.2 electron followed the gradient poorly.", "At Ba and P, a coarser mesh of k-points may change the gradient by up to a quarter, or by 0.04 × 10²¹ V/m² where it is small.", "Where the asymmetry is near 1, Vzz's sign and axis say little."]}, "run_times": {"this_property": ["r²SCAN single point with electric field gradients, 2 runs (10 atoms): 12 s (1,024 k-points) and 18 s (2,000 k-points) on 16 vCPUs (AMD EPYC).", "r²SCAN single point (10 atoms, 432 k-points): 30 s on 4 vCPUs (AMD EPYC).", "Together these used 10 vCPU-minutes."]}}